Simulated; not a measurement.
{"formula": "Th3Au4", "space_group": "R-3", "property": "Mössbauer parameters", "of": {"nucleus": "197Au"}, "method": {"name": "r²SCAN", "program": "dft", "known_error": "Those of linear gold(I) were 11 to 38% too small, and those of square-planar gold(III) up to 1.9 mm/s off, most of all where the measured one is near zero."}, "notes": ["Spin–orbit coupling is left out, which can move the gradients at and beside Th and Au. In our tests it moved some heavy elements' by next to nothing, and Bi's in Bi₂Se₃ by over half.", "The line was fitted to shifts from −1.47 to +2.45 mm/s, so one outside that range may be further off."], "caution": "Some of these results are doubtful; see the notes after them.", "structure": {"cell": {"a": 13.795, "c": 6.293}, "sites": [["Th", "18f", 0.0455, 0.2108, 0.2384], ["Au", "3a", 0, 0, 0], ["Au", "3b", 0, 0, 0.5], ["Au", "18f", 0.0551, 0.447, 0.376]], "relaxed_in": "r²SCAN", "starting_structure": "a calculated one from the Materials Project"}, "values": {"sites": {"Au1": {"isomer_shift_mm_per_s": null, "quadrupole_splitting_mm_per_s": 1.67, "Vzz_1e21_V_per_m2": 15.7, "asymmetry": 0, "Vzz_axis": "along c (towards a neighbouring Au)"}, "Au2": {"isomer_shift_mm_per_s": null, "quadrupole_splitting_mm_per_s": 0.2, "Vzz_1e21_V_per_m2": 1.93, "asymmetry": 0, "Vzz_axis": "along c (towards a neighbouring Au)"}, "Au3": {"isomer_shift_mm_per_s": null, "quadrupole_splitting_mm_per_s": 2.1, "Vzz_1e21_V_per_m2": 19.6, "asymmetry": 0.24, "Vzz_axis": "towards a neighbouring Th"}}}, "ground_state": {"method": "r²SCAN", "program": "dft", "energy_above_hull_meV_per_atom": 0, "magnetic_order": "none"}, "notes_on_the_results": {"notes": ["The parameters are for atoms at rest. Velocities are for the γ ray of 77.3 keV. The splitting has the sign of eQVzz, for the ground level's tabulated quadrupole moment Q of +547 mb (Stone, IAEA, INDC(NDS)-0833, 2021). A site's number counts its element's sites in the structure's order.", "At Au1 the isomer shift comes out as +8.55 mm/s.", "At Au2 the isomer shift comes out as +7.82 mm/s.", "At Au2, a coarser mesh of k-points changes the quadrupole splitting by 0.01 mm/s.", "At Au3 the isomer shift comes out as +6.39 mm/s.", "By Löwdin's projections in the DFT code, Au1's d orbitals hold 9.46 electrons, and dxy + dx²−y² − (dxz + dyz)/2 − dz² is −0.05, with z along the axis of Vzz; Au2's d orbitals hold 9.53 electrons, and dxy + dx²−y² − (dxz + dyz)/2 − dz² is −0.02, with z along the axis of Vzz; Au3's d orbitals hold 9.49 electrons, and dxy + dx²−y² − (dxz + dyz)/2 − dz² is +0.02, with z along the axis of Vzz. These counts move charge from anions to cations, so they compare only between sites with like neighbours, and to about 0.03 electron. A positive imbalance makes Vzz more positive, but uneven p orbitals, which aren't counted, often outweigh it.", "The isomer shift is against a source in Pt, from the density at the nucleus by a straight line that is fitted to the measured shifts of 12 sites. It misses those by nearly a fifth of their range, so the shift isn't given as a value."]}, "run_times": {"this_property": ["r²SCAN single point with electric field gradients (14 atoms, 640 k-points): 74 s on 16 vCPUs (Intel Xeon).", "r²SCAN single point with electric field gradients on a coarser k-mesh as a check (14 atoms, 320 k-points): 2.5 min on 4 vCPUs (Intel Xeon).", "r²SCAN single point (14 atoms, 320 k-points): 27 s on 16 vCPUs (AMD EPYC).", "Together these used 37 vCPU-minutes."]}}